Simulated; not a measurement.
{"formula": "KGdF4", "space_group": "Pnma", "property": "band gap", "method": {"name": "HSE06, without phonons or spin–orbit coupling", "program": "dft", "known_error": "In our tests on 19 halides to which it gave over 6 eV, HSE06 was 2 eV narrower than the measured gap on average."}, "notes": ["The least direct gap is taken within one spin.", "HSE06's band edges were sought on its k-mesh, at points where the ground state's bands lie at or near their edges, and where its own levels pointed to a narrower gap. So a place that symmetry doesn't fix is usually taken from those bands, and is only rough.", "HSE06 with spin–orbit coupling isn't set up here for magnets.", "Coordinates of k are in the reciprocal axes of the conventional cell.", "The remaining notes are on the crystal's structure and ground state.", "r²SCAN can choose the wrong magnetic order, or give one to a crystal that really has none."], "caution": "The crystal's structure or ground state is in some doubt; see the notes after the results.", "values": {"band_gap_eV": 9.42, "gap_type": "indirect", "valence_top_at": "near k = (0, 0.27, 0)", "conduction_bottom_at": "Γ", "least_direct_gap_eV": 9.49, "least_direct_gap_at": "Γ", "band_gap_with_spin_orbit_eV": null}, "structure": {"cell": {"a": 6.139, "b": 3.647, "c": 15.397}, "sites": [["K", "4c", 0.2234, 0.25, 0.2019], ["Gd", "4c", 0.2512, 0.25, 0.9402], ["F", "4c", 0.0042, 0.25, 0.0578], ["F", "4c", 0.092, 0.25, 0.8091], ["F", "4c", 0.1057, 0.25, 0.3673], ["F", "4c", 0.1353, 0.25, 0.5371]], "relaxed_in": "r²SCAN", "starting_structure": "a calculated one from the Materials Project"}, "ground_state": {"method": "r²SCAN", "program": "dft", "energy_above_hull_meV_per_atom": 0, "band_gap_eV": 6.27, "magnetic_order": "ferromagnetic", "kind_of_order_is_decided_in_this_method": false}, "notes_on_the_results": {"notes": ["Both edges belong to the minority spin.", "The remaining notes are on the crystal's structure and ground state.", "The magnetic order is undecided, since the lowest states are too close to rank with confidence."]}, "run_times": {"this_property": ["HSE06 single point with band energies (24 atoms, 18 k-points, bands at 8 k-points, spin-polarised): 39 s on 16 vCPUs (AMD EPYC)."]}}